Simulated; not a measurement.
{"formula": "Ta4Pd3Te16", "space_group": "C2/m", "property": "electric field gradients and quadrupole couplings", "method": {"name": "r²SCAN+rVV10", "program": "our DFT code", "known_error": "In our tests on 74 crystals, 83 quadrupole couplings of various elements lay typically 10% from the measured ones, and within 25% four times in five, though small ones can be far off."}, "notes": ["The gradients are for atoms at rest. Vzz is the tensor's principal value of largest size. A coupling is the size of eQVzz/h, for the isotope's tabulated quadrupole moment Q (Stone, IAEA, INDC(NDS)-0833, 2021). A site's number counts its element's sites in the structure's order.", "Spin–orbit coupling is left out, which can move the gradients at and beside Ta and Te. In our tests it moved some heavy elements' by next to nothing, and Bi's in Bi₂Se₃ by over half."], "caution": "Some of these results are doubtful; see the notes after them.", "structure": {"cell": {"a": 21.53, "b": 3.769, "c": 17.814, "beta": 119.92}, "sites": [["Pd", "2a", 0, 0, 0], ["Pd", "4i", 0.1698, 0, 0.6938], ["Ta", "4i", 0.2918, 0, 0.4173], ["Ta", "4i", 0.4172, 0, 0.1496], ["Te", "4i", 0.0193, 0, 0.2657], ["Te", "4i", 0.0998, 0, 0.5167], ["Te", "4i", 0.1228, 0, 0.9858], ["Te", "4i", 0.1881, 0, 0.8678], ["Te", "4i", 0.2249, 0, 0.2457], ["Te", "4i", 0.3097, 0, 0.5912], ["Te", "4i", 0.4255, 0, 0.3174], ["Te", "4i", 0.4584, 0, 0.8774]], "relaxed_in": "r²SCAN+rVV10", "starting_structure": "a measured one from the Crystallography Open Database"}, "values": {"sites": {"Pd1": {"Vzz_1e21_V_per_m2": 1.7, "asymmetry": 0.73, "Vzz_axis": "at 75° to its shortest bond (to Te)", "isotope": "105Pd", "quadrupole_coupling_size_MHz": 27.1, "highest_NQR_line_MHz": 7.5}, "Pd2": {"Vzz_1e21_V_per_m2": 1.51, "asymmetry": 0.85, "Vzz_axis": "at 50° to its shortest bond (to Te)", "isotope": "105Pd", "quadrupole_coupling_size_MHz": 24.2, "highest_NQR_line_MHz": 6.56}, "Ta1": {"Vzz_1e21_V_per_m2": -17.0, "asymmetry": 0.51, "isotope": "181Ta", "quadrupole_coupling_size_MHz": 1300, "highest_NQR_line_MHz": 271}, "Ta2": {"Vzz_1e21_V_per_m2": -11.0, "asymmetry": 0.17, "isotope": "181Ta", "quadrupole_coupling_size_MHz": 847, "highest_NQR_line_MHz": 181}, "Te1": {"Vzz_1e21_V_per_m2": -16.9, "asymmetry": 0.78}, "Te2": {"Vzz_1e21_V_per_m2": 22.3, "asymmetry": 0.65}, "Te3": {"Vzz_1e21_V_per_m2": 28.8, "asymmetry": 0.26}, "Te4": {"Vzz_1e21_V_per_m2": 37.4, "asymmetry": 0.19}, "Te5": {"Vzz_1e21_V_per_m2": -29.7, "asymmetry": 0.01}, "Te6": {"Vzz_1e21_V_per_m2": -7.13, "asymmetry": 0.92}, "Te7": {"Vzz_1e21_V_per_m2": -34.4, "asymmetry": 0.66}, "Te8": {"Vzz_1e21_V_per_m2": -18.6, "asymmetry": 0.37}}}, "ground_state": {"method": "r²SCAN+rVV10", "program": "our DFT code", "energy_above_hull_meV_per_atom": 0, "magnetic_order": "none"}, "notes_on_the_results": {"notes": ["At Pd1, a coarser mesh of k-points changes the gradient by 17%.", "At Pd2, a coarser mesh of k-points changes the gradient by 10%.", "By Löwdin's projections, Pd1's d orbitals hold 9.21 electrons, and dxy + dx²−y² − (dxz + dyz)/2 − dz² is −0.10, with z along the axis of Vzz; Pd2's d orbitals hold 9.20 electrons, and dxy + dx²−y² − (dxz + dyz)/2 − dz² is +0.01, with z along the axis of Vzz. These counts move charge from anions to cations, so they compare only between sites with like neighbours, and to about 0.03 electron. A positive imbalance makes Vzz more positive, but uneven p orbitals, which aren't counted, often outweigh it.", "The gradient at Pd1 and Pd2 is what is left of large parts that cancel. In our repeats of gradients over 0.3 × 10²¹ V/m² that passed our other checks, our DFT code's and VASP's sizes differed by over a quarter at 3 of 36 sites of Pd and 12 of 55 of Pt.", "At Ta1, Ta2, Te1, Te2, Te3, Te4, Te5, Te6, Te7 and Te8, a coarser mesh of k-points may change the gradient by up to a quarter, or by 0.04 × 10²¹ V/m² where it is small.", "Where the asymmetry is near 1, Vzz's sign and axis say little."]}, "run_times": {"this_property": ["Our DFT code, r²SCAN+rVV10 single point with electric field gradients, 2 runs (23 atoms): 57 s (180 k-points) and 82 s (324 k-points) on 16 vCPUs (AMD EPYC).", "Our DFT code, r²SCAN+rVV10 single point (23 atoms, 180 k-points): 89 s on 16 vCPUs (AMD EPYC).", "Together these used 61 vCPU-minutes."]}}